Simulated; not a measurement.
{"formula": "Ta3Cu2N", "space_group": "P4_132", "property": "relaxed structure and formation energy", "method": {"name": "r²SCAN", "program": "dft", "known_error": "On alloys and other crystals with few anions or none in our tests, it missed measured formation enthalpies by 0.05 eV per atom and volumes by 1.5% on average. Its competing phases and elements may have used any of our builds. Put on one zero, their energies agreed within 0.13 meV per atom in nine of ten, but about one magnetic run in fifty ended in another state."}, "notes": ["A learned potential took the relaxation's first steps, and DFT finished it. No distortion of lower symmetry was looked for, except any that an order of spins or orbitals brings, so the crystal may be unstable against one.", "The values with spin–orbit coupling rest on a further run, with no atom moved. All the others leave it out.", "The hull is built from a list of measured and predicted phases of these elements, in the same method. Most of those were relaxed by a learned potential and then loosely by DFT, which in a few left the potential's cell as it was.", "In our tests the cohesive energies of 22 transition metals missed by 0.4 eV per atom on average, and a compound carries its elements' errors in proportion.", "The states at the Fermi level are averaged over about 0.1 eV.", "The formation energy is relative to bcc Ta, fcc Cu and N₂ molecules.", "Our list of phases has no other structure of this formula, so none was compared."], "structure": {"cell": {"a": 6.869}, "sites": [["Ta", "12d", 0.125, 0.2062, 0.4562], ["Cu", "8c", 0.0715, 0.0715, 0.0715], ["N", "4a", 0.375, 0.375, 0.375]], "relaxed_in": "r²SCAN", "before_relaxation": {"source": "a calculated one from the Alexandria database", "space_group": "P4_132", "cell": {"a": 6.914}, "sites": [["Ta", "12d", 0.125, 0.2067, 0.4567], ["Cu", "8c", 0.0708, 0.0708, 0.0708], ["N", "4a", 0.375, 0.375, 0.375]]}}, "values": {"formation_energy_eV_per_atom": -0.485, "energy_above_hull_meV_per_atom": 62, "cohesive_energy_eV_per_atom": 6.56, "band_gap_eV": 0.0, "states_at_fermi_level_per_eV_per_atom": 0.62, "unenhanced_sommerfeld_coefficient_mJ_per_K2_per_mol_of_atoms": 1.46, "density_g_per_cm3": 14.01, "volume_Å3_per_atom": 13.51, "magnetic_order": "none", "formation_energy_with_spin_orbit_eV_per_atom": -0.485, "band_gap_with_spin_orbit_eV": 0.0, "states_at_fermi_level_with_spin_orbit_per_eV_per_atom": 0.63, "dimensions_of_bonding": 3, "is_polar": false, "nearest_neighbours_Å": {"Ta–N": 2.15, "Cu–Cu": 2.54}, "neighbours": {"Ta": "2 N at 2.15 Å (157° apart), 6 Cu (2 at 2.82, 2 at 2.86 and 2 at 2.93 Å) and 6 Ta (2 at 2.84 and 4 at 2.90 Å)", "Cu": "3 Cu at 2.54 Å and 9 Ta (3 at 2.82, 3 at 2.86 and 3 at 2.93 Å)", "N": "6 Ta at 2.15 Å"}, "lowest_mixture_of_other_formulas": [{"formula": "Ta4Cu2N", "space_group": "Fd-3m", "share_of_atoms": 0.583, "formation_energy_eV_per_atom": -0.494, "structure_is_by_analogy": true}, {"formula": "Ta2N", "space_group": "P-31m", "share_of_atoms": 0.25, "formation_energy_eV_per_atom": -1.035, "structure_is_from": "the Materials Project"}, {"formula": "Cu", "share_of_atoms": 0.167}], "energy_above_that_mixture_meV_per_atom": 62}, "notes_on_the_results": {"notes": ["No lower state came from starting with parallel or opposed spins."]}, "run_times": {"relaxation_and_ground_state": ["The learned potential PET-MAD, first guess at the structure, which DFT may not use (24 atoms): 15 s on 4 vCPUs (AMD EPYC).", "r²SCAN single point, 7 runs (24 atoms): from 25 s (5×5×5 k-mesh, light settings) to 60 s (7×7×7 k-mesh) on 4 vCPUs (Intel Xeon), summing to 4.8 min.", "r²SCAN single point, 6 runs (spin-polarised, light settings): from 33 s (24 atoms, 5×5×5 k-mesh) to 2.1 min (48 atoms, 64 k-points) on 16 vCPUs (Intel Xeon), summing to 5.6 min.", "r²SCAN relaxation (24 atoms, 128 k-points, 5 steps): 13 s on 16 vCPUs (AMD EPYC).", "r²SCAN single point with band energies (24 atoms, 128 k-points, bands at 48 k-points): 36 s on 16 vCPUs (Intel Xeon).", "r²SCAN single point with density of states (24 atoms, 54 k-points, 432-point k-mesh for the density of states): 13 s on 16 vCPUs (Intel Xeon).", "r²SCAN+SOC single point with density of states (24 atoms, 54 k-points, 432-point k-mesh for the density of states): 32 s on 16 vCPUs (AMD EPYC).", "Together these used 2.2 vCPU-hours."]}}